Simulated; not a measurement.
{"formula": "GdYW2Si2C", "space_group": "Cm", "property": "magnetic ground state among collinear orders", "method": {"name": "r²SCAN", "program": "dft", "known_error": "On compounds whose moments are Gd's in our tests, it told rightly whether a magnet has a net moment or is an antiferromagnet in 74 of 88, and gave a net moment to 14 of the 68 antiferromagnets. Its competing phases and elements may have used any of our builds. Put on one zero, their energies agreed within 0.13 meV per atom in nine of ten, but about one magnetic run in fifty ended in another state."}, "notes": ["The moments are spins alone, and a site's is that within a sphere whose radius is about 0.4 of its atom's shortest bond.", "The values with spin–orbit coupling rest on a further run, with no atom moved and the spins started along c. All the others leave it out.", "r²SCAN can choose the wrong magnetic order in a metal."], "caution": "Some of these results are doubtful; see the notes after them.", "structure": {"cell": {"a": 11.053, "b": 3.855, "c": 7.144, "beta": 125.43}, "sites": [["Gd", "2a", 0, 0, 0], ["Y", "2a", 0.1511, 0, 0.5958], ["W", "2a", 0.3686, 0, 0.2164], ["W", "2a", 0.7834, 0, 0.3816], ["Si", "2a", 0.4431, 0, 0.6337], ["Si", "2a", 0.7082, 0, 0.963], ["C", "2a", 0.5764, 0, 0.3005]], "relaxed_in": "r²SCAN", "starting_structure": "a calculated one from the Open Quantum Materials Database"}, "values": {"magnetic_order": "antiferromagnetic", "kind_of_order_is_decided_in_this_method": false, "net_moment_μB_per_formula_unit": 0.0, "site_moments_μB": {"Gd": [7.0, -7.0]}, "with_spin_orbit": {"sizes_of_spin_moments_μB": {"Gd": 6.97}}, "without_it_on_the_same_k_points": {"sizes_of_spin_moments_μB": {"Gd": 7.0}}, "list_of_orders": [{"order": "the ground state's order (spins opposed in none of the Gd–Gd pairs at 3.85 Å, all at 5.85 Å, all at 6.29 Å and none at 7.14 Å)", "energy_meV_per_magnetic_atom": -2.7}, {"order": "spins opposed in all of the Gd–Gd pairs at 3.85 Å, half at 5.85 Å, half at 6.29 Å and none at 7.14 Å", "energy_meV_per_magnetic_atom": -2.0}, {"order": "spins opposed in none of the Gd–Gd pairs at 3.85 Å, all at 5.85 Å, none at 6.29 Å and all at 7.14 Å", "energy_meV_per_magnetic_atom": -1.0}, {"order": "spins opposed in all of the Gd–Gd pairs at 3.85 Å, half at 5.85 Å, half at 6.29 Å and all at 7.14 Å", "energy_meV_per_magnetic_atom": -0.6}, {"order": "parallel spins", "energy_meV_per_magnetic_atom": 0}]}, "ground_state": {"method": "r²SCAN", "program": "dft", "energy_above_hull_meV_per_atom": 0}, "notes_on_the_results": {"notes": ["By their coarse meshes of k-points, the list's energies can be several meV off.", "The magnetic order is undecided, since the lowest states are too close to rank with confidence. One of them has a net moment of 7.0 μB per formula unit, and the values are for another. Spins are parallel out to 3.85 Å, and opposed in all of the Gd–Gd pairs at 5.85 Å and in all at 6.29 Å. The spins form alternating (100) layers, 4.5 Å apart.", "This is the lowest state found from six collinear starts. The list's distances and energies, per Gd, are from rougher runs with fewer k-points, on the structure relaxed from parallel spins. With the full k-points, and relaxed only where that promised a gain, this state lies 2.8 meV per Gd below parallel spins. Relaxing this order promised next to no gain, so its structure is the one to which the parallel start relaxed. The list leaves out further states, from +1.1 up."]}}